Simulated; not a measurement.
{"formula": "Hf6NiAl2", "space_group": "P-62m", "property": "relaxed structure and formation energy", "method": {"name": "r²SCAN", "program": "dft", "known_error": "On alloys and other crystals with few anions or none in our tests, it missed measured formation enthalpies by 0.05 eV per atom and volumes by 1.5% on average. Its competing phases and elements may have used any of our builds. Put on one zero, their energies agreed within 0.13 meV per atom in nine of ten, but about one magnetic run in fifty ended in another state."}, "notes": ["A learned potential took the relaxation's first steps, and DFT finished it. No distortion of lower symmetry was looked for, except any that an order of spins or orbitals brings, so the crystal may be unstable against one.", "The values with spin–orbit coupling rest on a further run, with no atom moved. All the others leave it out.", "The hull is built from a list of measured and predicted phases of these elements, in the same method. Most of those were relaxed by a learned potential and then loosely by DFT, which in a few left the potential's cell as it was.", "In our tests the cohesive energies of 22 transition metals missed by 0.4 eV per atom on average, and a compound carries its elements' errors in proportion.", "The states at the Fermi level are averaged over about 0.1 eV.", "A label such as Hf1 counts that element's sites, in the structure's order.", "The formation energy is relative to hcp Hf, ferromagnetic fcc Ni and fcc Al.", "Our list of phases has no other structure of this formula, so none was compared.", "The relaxed crystal is itself among the listed phases, one from the Materials Project."], "values": {"formation_energy_eV_per_atom": -0.368, "energy_above_hull_meV_per_atom": 0, "cohesive_energy_eV_per_atom": 5.92, "band_gap_eV": 0.0, "states_at_fermi_level_per_eV_per_atom": 0.8, "unenhanced_sommerfeld_coefficient_mJ_per_K2_per_mol_of_atoms": 1.89, "density_g_per_cm3": 11.22, "volume_Å3_per_atom": 19.47, "magnetic_order": "none", "formation_energy_with_spin_orbit_eV_per_atom": -0.373, "band_gap_with_spin_orbit_eV": 0.0, "states_at_fermi_level_with_spin_orbit_per_eV_per_atom": 0.79, "dimensions_of_bonding": 3, "is_polar": false, "nearest_neighbours_Å": {"Hf–Ni": 2.58, "Hf–Al": 2.91}, "neighbours": {"Hf1": "4 Al at 2.91 Å, 1 Ni at 3.12 Å and 8 Hf (2 at 3.18, 4 at 3.20 and 2 at 3.31 Å)", "Hf2": "2 Ni at 2.58 Å (80° apart), 2 Al at 2.97 Å and 10 Hf at 3.18 to 3.43 Å", "Ni": "9 Hf (6 at 2.58 and 3 at 3.12 Å)", "Al": "9 Hf (6 at 2.91 and 3 at 2.97 Å) and 2 Al at 3.31 Å"}, "shortest_distances_of_other_pairs_Å": {"Ni–Ni": 3.31}, "lowest_mixture_of_other_formulas": [{"formula": "Hf4Al3", "space_group": "P6/mmm", "share_of_atoms": 0.518, "formation_energy_eV_per_atom": -0.446, "structure_is_from": "the Materials Project"}, {"formula": "Hf", "share_of_atoms": 0.259}, {"formula": "HfNi", "space_group": "Cmcm", "share_of_atoms": 0.222, "formation_energy_eV_per_atom": -0.5, "structure_is_from": "the Materials Project"}], "energy_above_that_mixture_meV_per_atom": -25}, "structure": {"cell": {"a": 7.816, "c": 3.312}, "sites": [["Hf", "3f", 0.3994, 0, 0], ["Hf", "3g", 0.7466, 0, 0.5], ["Ni", "1a", 0, 0, 0], ["Al", "2d", "1/3", "2/3", 0.5]], "relaxed_in": "r²SCAN", "before_relaxation": {"source": "a calculated one from the Materials Project", "space_group": "P-62m", "cell": {"a": 7.798, "c": 3.308}, "sites": [["Hf", "3f", 0.3996, 0, 0], ["Hf", "3g", 0.7468, 0, 0.5], ["Ni", "1a", 0, 0, 0], ["Al", "2d", "1/3", "2/3", 0.5]]}}, "notes_on_the_results": {"notes": ["No lower state came from starting with parallel or opposed spins."]}, "run_times": {"relaxation_and_ground_state": ["r²SCAN single point, 10 runs (9 atoms): from 13 s (275 k-points, light settings) to 50 s (275 k-points, spin-polarised, light settings) on 4 vCPUs (AMD EPYC), summing to 4.4 min.", "r²SCAN single point, 4 runs (18 atoms, spin-polarised, light settings): from 24 s (150 k-points) to 55 s (216 k-points) on 16 vCPUs (AMD EPYC), summing to 3.0 min.", "r²SCAN relaxation (9 atoms, 300 k-points, 6 steps): 40 s on 4 vCPUs (AMD EPYC).", "r²SCAN relaxation (9 atoms, 735 k-points, 3 steps): 15 s on 16 vCPUs (AMD EPYC).", "r²SCAN single point with band energies (9 atoms, 300 k-points, bands at 144 k-points): 17 s on 16 vCPUs (AMD EPYC).", "r²SCAN single point with density of states (9 atoms, 144 k-points, 1,152-point k-mesh for the density of states): 26 s on 4 vCPUs (AMD EPYC).", "r²SCAN+SOC single point with density of states (9 atoms, 144 k-points, 1,152-point k-mesh for the density of states): 30 s on 16 vCPUs (AMD EPYC).", "Together these used 86 vCPU-minutes."]}}